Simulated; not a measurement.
{"formula": "Ag2Au4Zn3", "space_group": "C2/m", "property": "Bader charges", "method": {"name": "r²SCAN, with Bader's analysis of the density", "program": "our DFT code", "known_error": "In our tests on over 100 crystals, our DFT code's and VASP's mean charges of an element differed by 0.01 e in the median, and by about 0.3 e at most, in perchlorates, where our DFT code's match a calculation with all the electrons."}, "notes": ["Sites are numbered by element in the order of the structure's list, and are given only where an element's atoms differ by 0.05 e or more.", "A Bader charge is not an oxidation state: in a salt it's usually smaller, and in an alloy it also counts how the atoms share the space.", "Our own script averages the atoms' charges, and gives any maximum of the density on a bond between two like atoms of a non-metal or metalloid to those atoms.", "Electrons between the atoms, as in an electride, count as an atom's unless the density has a maximum there.", "The values leave out spin–orbit coupling."], "structure": {"cell": {"a": 9.189, "b": 4.186, "c": 8.345, "beta": 114.26}, "sites": [["Ag", "4i", 0.3271, 0, 0.772], ["Au", "4i", 0.0247, 0, 0.3414], ["Au", "4i", 0.3281, 0, 0.1189], ["Zn", "2a", 0, 0, 0], ["Zn", "4i", 0.3424, 0, 0.4458]], "relaxed_in": "r²SCAN", "starting_structure": "a calculated one from the Alexandria database"}, "values": {"mean_charges_e": {"Ag": 0.08, "Au": -0.45, "Zn": 0.55}, "charges_of_unlike_sites_e": {"Au1": -0.52, "Au2": -0.38, "Zn1": 0.6, "Zn2": 0.52}, "mean_basin_volumes_Å3": {"Ag": 16.1, "Au": 19.5, "Zn": 12.0}}, "ground_state": {"method": "r²SCAN", "program": "our DFT code", "energy_above_hull_meV_per_atom": 29, "magnetic_order": "none"}, "run_times": {"this_property": ["Our DFT code, r²SCAN single point with Bader charges (9 atoms, 675 k-points): 21 s on 16 vCPUs (AMD EPYC)."]}}